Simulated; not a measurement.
{"formula": "MgSc2MoO6", "space_group": "P1", "property": "band gap and magnetic moments under pressure", "method": {"name": "r²SCAN+U (U = 2.7 eV on Mo), from cells of slightly less and more volume with the shape and atoms relaxed, at 0 K", "program": "dft", "known_error": "In our tests of r²SCAN on nine mostly stiff crystals without moments, the gap's dE/d ln V was on average 1.0 eV from the measured one and its dE/dP 7 meV per GPa, though a soft crystal's error per GPa can be many times that, and those tests say nothing of a magnet's slopes."}, "notes": ["The remaining notes are on the crystal's structure and ground state.", "The gap in r²SCAN+U may be too narrow, but a U on Mo or W can also open a gap in a crystal that is really a metal.", "r²SCAN+U can choose the wrong magnetic order, or give one to a crystal that really has none."], "caution": "Some of these results are doubtful; see the notes after them.", "structure": {"cell": {"a": 5.254, "b": 5.256, "c": 5.57, "alpha": 117.36, "beta": 90.37, "gamma": 119.53}, "sites": [["Mg", "1a", 0, 0, 0], ["Sc", "1a", 0.2052, 0.4234, 0.6326], ["Sc", "1a", 0.7142, 0.4241, 0.1383], ["Mo", "1a", 0.5073, 0.0109, 0.5181], ["O", "1a", 0.1089, 0.505, 0.3098], ["O", "1a", 0.3007, 0.1933, 0.8045], ["O", "1a", 0.3989, 0.1902, 0.3172], ["O", "1a", 0.6018, 0.91, 0.8107], ["O", "1a", 0.7853, 0.9049, 0.3196], ["O", "1a", 0.8987, 0.5106, 0.8154]], "relaxed_in": "r²SCAN+U (U = 2.7 eV on Mo)", "starting_structure": "a calculated one from the Alexandria database"}, "values": {"gap_slope_with_pressure_meV_per_GPa": -3.8, "gap_slope_with_log_volume_eV": 0.65, "least_direct_gap_slope_with_log_volume_eV": 0.7, "log_moment_slope_with_log_volume": 0.16, "hydrostatic_bulk_modulus_GPa": 173}, "ground_state": {"method": "r²SCAN+U", "program": "dft", "energy_above_hull_meV_per_atom": 53, "band_gap_eV": 1.75, "magnetic_order": "antiferromagnetic"}, "notes_on_the_results": {"notes": ["With 2% less and more volume (steps of 0.02 in ln V), and the shape and atoms relaxed, in the same magnetic order, the pressure changes by +3.60 and −3.32 GPa, which is a bulk modulus of 173 GPa. Each 1% of volume changes a by 0.28%, b by 0.25% and c by 0.42%, and the angles too.", "The r²SCAN+U gap changes by −13 meV when squeezed and by +13 meV when stretched, so dE/d ln V is 0.65 eV and dE/dP is −3.8 meV per GPa.", "The least direct gap changes by −14 meV when squeezed and by +14 meV when stretched, so its dE/d ln V is 0.70 eV and its dE/dP is −4.1 meV per GPa.", "The integral of the spin density's size, which is 0.21 μB per atom, changes by −0.31% when squeezed and by +0.31% when stretched, so d ln m/d ln V is 0.16.", "A slope of under 1 eV in the volume is within the method's error, so even its sign is unsure."]}, "run_times": {"this_property": ["r²SCAN+U relaxation in a fixed cell, 9 runs (20 atoms, 168 k-points, spin-polarised): from 72 s (4 steps) to 1.8 min (7 steps) on 16 vCPUs (AMD EPYC), summing to 14 min.", "r²SCAN+U single point with band energies, 3 runs (20 atoms, 168 k-points, spin-polarised): from 40 s (bands at 64 k-points) to 42 s (bands at 94 k-points) on 16 vCPUs (AMD EPYC), summing to 2.0 min.", "Together these used 4.3 vCPU-hours."]}}